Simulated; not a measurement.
{"formula": "Ti2CrRh5", "space_group": "Pbam", "property": "magnetocrystalline anisotropy and orbital moments", "method": {"name": "r²SCAN with spin–orbit coupling, in the projected form, by second variation, summed by tetrahedra, without the spins' canting", "program": "dft", "known_error": "On 20 ferromagnetic metals in our tests, given their measured structures and orders, it had the measured easy direction for 16 and the anisotropy constant within a factor of two for 10, but another order can reverse its sign. r²SCAN has no unique form for spins that can tilt. On 60 random magnets with small cells, in the DFT code but with smearing, older PAW data and coarser k-meshes, the spin–orbit part in its multicollinear form, which we trust less, differed from the projected form's by a median of 21%, and had the other sign for 6."}, "notes": ["The anisotropy field is 2K/M, the magnetic hardness is √(K/μ₀M²), and the bound on the energy product is for a coercivity as large as that field.", "The anisotropy is for 0 K, and includes the dipolar energy. We haven't tested the orbital moments against measurements.", "An element's sites are numbered as they come in the structure.", "The remaining notes are on the crystal's structure and ground state.", "r²SCAN puts the magnetic metals Cr, Fe and Co too low in energy beside many of their compounds, so one that has been made can seem unstable, most of all where that element is among its competing phases.", "r²SCAN can give a metal moments that are too large, or that the real one lacks, and can choose the wrong order."], "values": {"anisotropy_constant_MJ_per_m3": 0.098, "anisotropy_energy_meV_per_magnetic_atom": 0.069, "easy_axis": "c", "hard_axis": "b", "direction_is_clear_of_the_k_point_error": true, "anisotropy_field_T": 0.86, "magnetic_hardness_parameter": 1.23, "bound_on_the_energy_product_kJ_per_m3": 16, "spin_magnetisation_T": 0.29, "orbital_moments_μB": {"spins along c": {"Cr": 0.008, "Rh1": 0.01, "Rh2": 0.008, "Rh3": 0.005}, "spins along a": {"Cr": 0.019, "Rh1": 0.006, "Rh2": 0.015, "Rh3": 0.007}}}, "structure": {"cell": {"a": 5.361, "b": 10.646, "c": 3.935}, "sites": [["Ti", "4g", 0.1942, 0.3614, 0], ["Cr", "2b", 0, 0, 0.5], ["Rh", "2d", 0, 0.5, 0.5], ["Rh", "4g", 0.2077, 0.1136, 0], ["Rh", "4h", 0.0534, 0.7554, 0.5]], "relaxed_in": "r²SCAN", "starting_structure": "a calculated one from the Alexandria database"}, "ground_state": {"method": "r²SCAN", "program": "dft", "energy_above_hull_meV_per_atom": 11, "magnetic_order": "ferromagnetic"}, "notes_on_the_results": {"notes": ["Spin–orbit coupling is added to the collinear state by second variation. In r²SCAN the spin moments within atomic spheres are Cr 2.79, Rh1 −0.07, Rh2 −0.09, Rh3 −0.04 μB.", "The easiest direction is c. Spins along a cost 0.069 meV per magnetic atom more, and along b, the hardest, 0.187. The barrier between the first two is K = 0.098 MJ/m³, to within about 0.023 from the k-points and how they are summed.", "In meV per magnetic atom, the energy along a less that along c is made of +0.075 from spin–orbit coupling in second variation with smearing, −0.018 from removing the smearing and +0.012 from the dipolar fields between the atoms (without a sample's shape). Half the change in each element's spin–orbit energy is Ti +0.004, Cr +0.074, Rh −0.009. That splits what two elements cause together equally between them, and would add up to the first part if second order were exact.", "Orbital moments are means over a site's atoms, projected on orthogonalised (Löwdin) atomic orbitals, in second variation, and positive where parallel to the atom's spin.", "The dipolar part is summed over the spin density of the run without spin–orbit coupling. It leaves out each atom's field on itself, taking an atom to be all the points that lie nearest to it. With touching spheres as the atoms, it would be +0.011 meV per magnetic atom, in place of +0.012.", "In its projected form, r²SCAN sees the spin density only along the direction that is being tested, so a tilt of the spins away from that direction has no exchange field. Symmetry lets the spins cant when they lie along some of these directions. The projected form leaves out the energy of that canting, which can exceed the whole anisotropy, and reverse its sign.", "The finest k-mesh has 1,728 points. The directions' energies are summed on it by tetrahedra, which have no smearing but converge more slowly with the k-mesh. The density, the spin and orbital moments and the elements' shares have a Gaussian smearing of 0.1 eV. The PAW data and the cutoff, of 528 eV, are the defaults of the DFT code."]}, "run_times": {"this_property": ["r²SCAN single point (16 atoms, 216 k-points, spin-polarised): 36 s on 8 vCPUs (Intel Xeon).", "NumPy and SciPy, dipolar sum over the spin density: 8 s on 8 vCPUs (Intel Xeon).", "r²SCAN single point with force-theorem magnetic anisotropy, continued from the converged state (16 atoms, 216 k-points, 1,728-point k-mesh for the non-self-consistent bands, spin-polarised): 5.0 min on 8 vCPUs (Intel Xeon).", "Together these used 46 vCPU-minutes."]}}